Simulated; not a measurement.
{"formula": "Y3SeO7", "space_group": "C222_1", "property": "surface energy and work function", "of": {"face": "(2 0 1)", "terminations": ["O, with O (out of 3 O) at 0.59 Å, Y at 0.70 Å, O at 1.04 Å and Se at 1.48 Å beneath it as cut", "O, with 2 O (out of 3 O) at 0.59 Å, Y at 0.70 Å, O at 1.04 Å and Se at 1.48 Å beneath it as cut"]}, "method": {"name": "r²SCAN on a slab", "program": "dft", "known_error": "In our r²SCAN tests, work functions were 0.2 eV too low on average and up to 0.7 (37 faces of 16 crystals), and five elements' mean surface energies within 21% of measurement; compounds' are untested."}, "notes": ["The surface stress is rough: in our test on one face of a metal, it went from 0.8 to 1.9 N/m with the mesh and the thickness.", "The cut isn't flat, but goes round some atoms.", "The cut breaks 19.8 Y–O (2.20 to 2.97 Å) and 3.5 Se–O (1.93 to 2.06 Å) bonds per nm², for the two new faces together.", "The slab's two sides differ, so its energy and stress are their means, and any pair of numbers is in the order of the terminations.", "The slab is bare and stoichiometric. A learned potential (PET-OMat) chose its cut and starting positions, from which r²SCAN relaxed it, with its middle held. A reconstruction may have been missed, and no other thickness was tried."], "caution": "Some of these results are doubtful; see the notes after them.", "structure": {"cell": {"a": 7.458, "b": 10.37, "c": 7.379}, "sites": [["Y", "4a", 0.0365, 0, 0], ["Y", "8c", 0.235, 0.2668, 0.7547], ["Se", "4a", 0.5087, 0, 0], ["O", "4b", 0, 0.1301, 0.25], ["O", "4b", 0, 0.5545, 0.25], ["O", "4b", 0, 0.8608, 0.25], ["O", "8c", 0.1772, 0.3777, 0.0316], ["O", "8c", 0.2027, 0.3735, 0.4788]], "relaxed_in": "r²SCAN", "starting_structure": "a calculated one from the Alexandria database", "slab": {"atoms": 88, "thickness_A": 13.3, "surface_cell": {"a": 9.76, "b": 9.76, "gamma": 64.2}}}, "values": {"mean_surface_energy_J_per_m2": null, "work_function_eV": null, "mean_tensile_surface_stress_averaged_over_directions_N_per_m": 0.1, "outer_atoms_move_out_from_slab_middle_A": [{"O": 0.6}, {"O": -0.23}]}, "ground_state": {"method": "r²SCAN", "program": "dft", "energy_above_hull_meV_per_atom": 118, "magnetic_order": "none"}, "notes_on_the_results": {"notes": ["Relaxed in a learned potential, the crystal would itself distort in this face's cell. That may have lowered the surface energy by up to 0.10 J/m², so it isn't given as a value. The slab's free planes may have distorted too, so its other values are less sure.", "The crystal has next to no gap, but the slab has one of 0.36 eV, and its Fermi level is taken at the middle of that. So its levels are unreliable, and aren't given as values.", "Relaxing moves O atoms by up to 2.8 Å, so the values are of a face that has rearranged, and may no longer end as it was cut.", "The remaining notes are on the crystal's structure and ground state.", "The ground state's Fermi level lies about 0.7 eV above a gap of about 0.9 eV, with 2 electrons between them for every 22 atoms, and about 1.1 eV below a gap of about 1.9 eV, with 2 holes between them for every 22 atoms."]}, "run_times": {"this_property": ["The learned potential PET-OMat, first guess at the structure, which DFT may not use (22 atoms): 10 s on 4 vCPUs (AMD EPYC).", "The learned potential PET-OMat, screening and relaxations of candidate slabs, 4 runs: from 3.3 min (at most 112 atoms, 1 face) to 12 min (at most 112 atoms, 13 faces) on 16 vCPUs (AMD EPYC), summing to 22 min.", "r²SCAN relaxation in a fixed cell, 3 runs (88 atoms, 16 k-points, cell with vacuum): from 3.4 min (10 steps) to 11 min (14 steps) on 16 vCPUs (Intel Xeon), summing to 22 min.", "r²SCAN single point, 5 runs: from 1.8 min (22 atoms, 720 k-points) to 5.6 min (88 atoms, 36 k-points, cell with vacuum) on 16 vCPUs (Intel Xeon), summing to 19 min.", "r²SCAN single point with band energies, 3 runs (88 atoms, 36 k-points, cell with vacuum): from 2.2 min (bands at 14 k-points) to 5.5 min (bands at 12 k-points) on 16 vCPUs, summing to 10 min.", "Together these used 20 vCPU-hours.", "These runs were for 3 cuts of its faces together."]}}